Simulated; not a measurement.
{"property": "migration barrier of a dopant or an impurity", "host": "CdTe", "host_structure": "zinc-blende", "guest": "Be", "defect": "interstitial Be", "charge": 2, "unpaired_electrons": 0, "choice_of_charge": "Only this charge was tried. It needn't be the stable one at a given Fermi level.", "definition": "The highest point of the lowest path that was found on which the guest can travel without end in at least one direction, counted from the defect's lowest form (a form is a relaxed local minimum), at a fixed charge and spin. As for diffusion in equilibrium, the path needn't pass through that form, though a guest that starts there has to get out of it first. The guest may take a host atom's site while that atom stays beside it (within 3.3 Å for the lowest form, unless the path has a lower one, and about 4.7 Å on the way, or 0.3 Å more in the larger cell). It leaves out the energy to form the defect, and any trapping at others.", "method": "Plane-wave PAW DFT in our DFT code, on the host's r²SCAN lattice, with the supercell fixed and all atoms free. Forms were relaxed from many starts and joined by climbing-image elastic bands, in r²SCAN at 420 eV, in 64 sites with 2×2×2 k-points. The search then went on from its low forms and hops in 128 sites with one mean-value k-point. In all it took 111 relaxations and 79 bands in r²SCAN. r²SCAN's barrier is from single points on the deciding structures, at 520 eV with 2×2×2 k-points. HSE06's adds to each of those the change from r²SCAN to HSE06 in the 64-site cell, where both relaxed the forms and the bands. HSE06 had no search of its own. The barrier has no spin polarisation. Single points at 420 eV, with the searches' k-points, then tested the lowest form and the highest saddle against r²SCAN's triplet and, if that lay under 2.5 eV above, against a start with opposite spins. Warnings about magnetism can come from those. A charged cell has a uniform background, and no correction, which would nearly cancel in a barrier. There is no zero-point, thermal, spin–orbit or added dispersion term.", "known_errors": "Against measured barriers of interstitials, r²SCAN missed 13 in covalent semiconductors, mostly silicon, by 0.11 eV on average (at worst 0.75 too low); 5 of H, Li and He in TiO₂, SnO₂ and In₂O₃ by 0.42 eV on average (at worst 1.15 too low); and 10 loosely measured ones, most in nitrides, by 0.43 eV on average (at worst 1.15 too low). HSE06 did about as well. None was of a halogen or in HfO₂, ZrO₂ or Al₂O₃, and a measured barrier can include trapping or be along a harder direction. The search can miss a lower form or path. A second one, with other random starts and twice the effort, moved 3 of 97 barriers by over 0.1 eV. VASP, on the same structures, came within 0.02 eV of 18 r²SCAN barriers of closed-shell defects in hosts with a gap, on average, and 0.11 at worst.", "migration_barrier_eV": {"r2SCAN": 0.75, "HSE06": 0.8}, "r2SCAN_barrier_is_for_travel": "in all three dimensions", "directions": {"about": "These are r²SCAN's as relaxed, and those by extent count from form A. Directions and planes are in the conventional cell, and stand for their equivalents, which together may span more dimensions than one path does. All but the lowest had a lighter search, and so are upper bounds.", "r2SCAN_barriers_by_extent_of_travel_eV": {"in all three dimensions": 0.74}}, "path": {"about": "Structures and energies here are r²SCAN's as relaxed, before the final single points, and energies count from form A. A letter stands for all of a form's copies by symmetry, and a hop may be taken either way. Up to five of the lowest forms are listed, with those on the path. Other atoms than those named may lie well off their sites.", "forms": {"A": {"r2SCAN_energy_eV": 0.0, "is": "Be on a site of Cd, with a displaced Cd atom 3.4 Å from it. Nearest to the guest are 4 Te at 2.49 to 2.60 Å."}, "B": {"r2SCAN_energy_eV": 0.02, "is": "Be between the sites. Nearest to the guest are 3 Te at 2.43 to 2.45 Å."}, "C": {"r2SCAN_energy_eV": 0.11, "is": "Be between the sites. Nearest to the guest are 4 Te at 2.57 to 2.64 Å."}, "D": {"r2SCAN_energy_eV": 0.32, "is": "Be on a site of Cd, with a displaced Cd atom 3.0 Å from it. Nearest to the guest are 4 Te at 2.45 to 2.58 Å and 1 Cd at 2.96 Å."}, "E": {"r2SCAN_energy_eV": 0.44, "is": "Be 0.7 Å from a site of Cd, with a displaced Cd atom 3.0 Å from it. Nearest to the guest are 3 Te at 2.38 to 2.45 Å and 1 Cd at 2.95 Å."}, "F": {"r2SCAN_energy_eV": 0.62, "is": "Be between the sites. Nearest to the guest are 3 Te at 2.43 to 2.45 Å and 1 Cd at 2.43 Å."}}, "hops": [{"hop": 1, "between": ["A", "B"], "largest_moves": "Cd by 3.0 Å and Be by 2.8 Å", "r2SCAN_energies_along_it_eV": [0.0, 0.21, 0.4, 0.5, 0.74, 0.41, 0.02], "is_the_highest": true}, {"hop": 2, "between": ["D", "A"], "largest_moves": "Cd by 2.9 Å", "r2SCAN_energies_along_it_eV": [0.33, 0.37, 0.44, 0.43, 0.33, 0.15, 0.01]}], "a_sequence_of_hops_that_repeats": [1, 2, 2, 1], "at_the_highest_saddle": "Nearest to the guest are 2 Te at 2.28 to 2.31 Å and 1 Cd at 2.64 Å."}, "r2SCAN_as_relaxed_by_sites_in_the_supercell_eV": {"64": 0.77, "128": 0.74, "64, for the larger cell's form and saddle": 0.77}, "structures": {"about": "The cells are the host's r²SCAN ones. The atoms are those within 4.5 Å of the guest, in Å from it, as r²SCAN relaxed them. The saddle needn't lie beside the lowest form.", "space_group": "F-43m (216)", "conventional_cell_ang": [[6.557, 0.0, 0.0], [0.0, 6.557, 0.0], [0.0, 0.0, 6.557]], "supercell_ang": [[0.0, 13.115, 13.115], [13.115, 0.0, 13.115], [13.115, 13.115, 0.0]], "lowest_form": ["Be 0.00 0.00 0.00", "Te -1.45 1.40 1.46", "Te 1.47 1.39 -1.45", "Te 1.51 -1.50 1.50", "Te -1.49 -1.50 -1.51", "Cd 0.01 -3.42 -0.01", "Cd -3.19 3.16 0.00", "Cd 0.02 3.15 -3.19", "Cd 0.02 3.16 3.20"], "highest_saddle": ["Be 0.00 0.00 0.00", "Te -0.38 1.15 1.93", "Te -0.30 -1.97 -1.18", "Cd 2.38 -1.14 0.12", "Te 2.78 1.19 -1.29", "Cd -2.09 2.87 0.31", "Cd -2.09 -0.37 -3.02", "Te -3.69 1.17 -1.29", "Cd -2.07 -0.53 3.63", "Cd -2.06 -3.75 0.44", "Cd 1.10 2.89 -3.04"]}, "warnings_in_any_run_including_those_set_aside": {"cutoff_below_recommended": "The cutoff of 420 eV is below the recommended 500 eV.", "neb_end_point": "The last end point is roughly 0.005 eV above its minimum, with a residual force of 0.0395 eV/Å, so the barrier from this end point is underestimated.", "lost_moment": "An atom or the cell lost its initial magnetic moment."}, "run_times": ["a first look at one charge, with several r²SCAN relaxations side by side, in our DFT code (65 atoms): 1,420 s on 16 vCPUs (AMD EPYC).", "a stretch of the search, which is many r²SCAN relaxations and elastic bands, in our DFT code, 12 runs (65 to 129 atoms): 3,587 to 7,127 s each on 16 vCPUs (AMD EPYC).", "r²SCAN single point, in our DFT code, 2 runs (65 atoms): 128 to 135 s each on 16 vCPUs (AMD EPYC).", "r²SCAN single point, at the higher cutoff and on the finer mesh, in our DFT code, 4 runs (129 atoms): 340 to 736 s each on 16 vCPUs (AMD EPYC, Intel Xeon).", "relaxations in r²SCAN and then in HSE06, in our DFT code, 3 runs (65 atoms): 1,027 to 1,239 s each on 16 vCPUs (Intel Xeon).", "elastic bands in r²SCAN and then in HSE06, with their ends' relaxations, in our DFT code (65 atoms): 1,758 s on 32 vCPUs (AMD EPYC).", "HSE06 single point, in our DFT code (65 atoms): 677 s on 16 vCPUs (AMD EPYC).", "r²SCAN single points that test a closed shell against spin-polarised states, in our DFT code (129 atoms): 729 s on 16 vCPUs (AMD EPYC).", "r²SCAN and HSE06 single points that test a closed shell against spin-polarised states, in our DFT code, 2 runs (65 atoms): 3,596 to 3,859 s each on 16 vCPUs (AMD EPYC)."]}